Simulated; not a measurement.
{"formula": "Y2Ir", "space_group": "Pnma", "property": "electric field gradients and quadrupole couplings", "method": {"name": "r²SCAN", "program": "dft", "known_error": "These runs use's own PAW data, which differ from the ground state's."}, "notes": ["The gradients are for atoms at rest. Vzz is the tensor's principal value of largest size. A coupling is the size of eQVzz/h, for the isotope's tabulated quadrupole moment Q (Stone, IAEA, INDC(NDS)-0833, 2021). A site's number counts its element's sites in the structure's order.", "Spin–orbit coupling is left out, which can move the gradients at and beside Ir. In our tests it moved some heavy elements' by next to nothing, and Bi's in Bi₂Se₃ by over half."], "caution": "Some of these results are doubtful; see the notes after them.", "values": {"sites": {"Y1": {"Vzz_1e21_V_per_m2": -0.97, "asymmetry": 0.65}, "Y2": {"Vzz_1e21_V_per_m2": -2.94, "asymmetry": 0.23}, "Ir": {"Vzz_1e21_V_per_m2": 9.14, "asymmetry": 0.14, "Vzz_axis": "at 39° to its shortest bond (to Y)", "isotope": "191Ir", "quadrupole_coupling_size_MHz": 180, "highest_NQR_line_MHz": 90.4}}}, "structure": {"cell": {"a": 7.232, "b": 4.606, "c": 8.818}, "sites": [["Y", "4c", 0.006, 0.25, 0.1608], ["Y", "4c", 0.1411, 0.25, 0.5823], ["Ir", "4c", 0.243, 0.25, 0.9095]], "relaxed_in": "r²SCAN", "starting_structure": "a calculated one from the Open Quantum Materials Database"}, "ground_state": {"method": "r²SCAN", "program": "dft", "energy_above_hull_meV_per_atom": 27, "magnetic_order": "none"}, "notes_on_the_results": {"notes": ["Among the atoms of Ir, Vzz lies along 2 different directions.", "By Löwdin's projections in the DFT code, Ir's d orbitals hold 8.18 electrons, and dxy + dx²−y² − (dxz + dyz)/2 − dz² is −0.01, with z along the axis of Vzz. These counts move charge from anions to cations, so they compare only between sites with like neighbours, and to about 0.03 electron. A positive imbalance makes Vzz more positive, but uneven p orbitals, which aren't counted, often outweigh it.", "The gradient at Ir is less sure than the known error says.", "At Y1 and Y2, a coarser mesh of k-points may change the gradient by up to a quarter, or by 0.04 × 10²¹ V/m² where it is small."]}, "run_times": {"this_property": ["r²SCAN single point with electric field gradients (12 atoms, 660 k-points): 2.5 min on 4 vCPUs (Intel Xeon).", "r²SCAN single point with electric field gradients on a coarser k-mesh as a check (12 atoms, 320 k-points): 30 s on 4 vCPUs (Intel Xeon).", "r²SCAN single point (12 atoms, 320 k-points): 15 s on 16 vCPUs (AMD EPYC).", "Together these used 16 vCPU-minutes."]}}